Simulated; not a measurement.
{"formula": "Sr5Ge2N6", "space_group": "C2/c", "property": "point defect", "of": {"defect": "interstitial N"}, "method": {"name": "r²SCAN supercell at one k-point, searched from several starting structures in PBEsol, relaxed in VASP, given its energies by single points in our DFT code, corrected for its size, and set against HSE06's band edges", "program": "VASP 6.6.1 for the supercells' structures, with our DFT code for their energies, our DFT code for the band edges and the permittivity, and pydefect 0.10.1 for the correction", "known_error": "This sort of defect wasn't checked systematically, but donors' levels deeper than 0.1 eV were 0.4 eV from measured ones on average, and anion vacancies' 0.6 eV; formation energies were 0.5 eV off for Schottky and Frenkel pairs, nearly all in halides, and a like calculation of neutral oxygen vacancies was 0.8 eV off. All those tests but the oxygen vacancies' had VASP's energies for the supercells, and not our DFT code's. The cells weren't relaxed again in our DFT code, which would usually change the energies only slightly. A capture's relaxation and emission peak are more sensitive to that."}, "notes": ["Charges from +3 to −3 were calculated, in a supercell of 78 atoms whose images lie 10.4 Å apart. There, at one mean-value k-point, away from Γ, VASP relaxed 24 defect structures with PBEsol, and then, with r²SCAN, the best at each charge that the defect held. A relaxation stops, often at its first step in the second functional, once it is predicted to gain under 4 meV more in the first or 8 meV in the second, and that gain is counted. One that runs out of steps may have up to 50 meV left. The size correction (after Kumagai and Oba) uses a static permittivity of 17 to 37 by axis.", "The remaining notes are on the crystal's structure and ground state.", "The gap in r²SCAN is typically 20 to 30% too narrow, by our tests."], "caution": "Some of these results are doubtful; see the notes after them.", "structure": {"cell": {"a": 10.381, "b": 6.556, "c": 13.561, "beta": 100.17}, "sites": [["Sr", "4e", 0, 0.1215, 0.25], ["Sr", "8f", 0.0581, 0.2344, 0.9968], ["Sr", "8f", 0.1553, 0.4122, 0.7155], ["Ge", "8f", 0.223, 0.3746, 0.4239], ["N", "8f", 0.0564, 0.4613, 0.373], ["N", "8f", 0.1484, 0.0435, 0.6483], ["N", "8f", 0.2169, 0.0744, 0.4364]], "relaxed_in": "r²SCAN", "starting_structure": "a calculated one from the Materials Project"}, "values": {"host_band_gap_eV": 2.51, "stable_charges": [3, 2, 1, 0, -1], "further_charges_may_be_stable": true, "transition_levels": [{"charges": "+3/+2", "above_valence_band_eV": 0.49, "below_conduction_band_eV": 2.02}, {"charges": "+2/+1", "above_valence_band_eV": 0.76, "below_conduction_band_eV": 1.75}, {"charges": "+1/0", "above_valence_band_eV": 1.26, "below_conduction_band_eV": 1.25}, {"charges": "0/-1", "above_valence_band_eV": 1.79, "below_conduction_band_eV": 0.72}], "formation_energy_with_fermi_level_at_valence_band_top_eV": {"+3": -0.48, "+2": 0.01, "+1": 0.77, "0": 2.03, "-1": 3.81, "-2": 6.81, "-3": 9.19}, "formation_energy_with_fermi_level_in_mid_gap_eV": 2.02, "growth_for_these_energies": {"chemical_potentials_from_elements_at_0_K_eV": {"N": -0.76}, "in_equilibrium_with": ["solid Sr₂GeN₂ from the Materials Project", "solid Sr₃GeN₃ from OQMD"]}, "unpaired_electrons": {"+3": 0, "+2": 1, "+1": 2, "0": 1, "-1": 0}, "capture_of_a_carrier": {"charge_before": 0, "captures": "hole", "zero_phonon_line_eV": 1.26, "relaxation_energy_eV": null, "mean_phonon_energy_meV": null, "huang_rhys_factor": null, "classical_barrier_to_nonradiative_capture_eV": null, "emission_peak_if_radiative_eV": null, "emission_width_at_300_K_eV": null}}, "ground_state": {"method": "r²SCAN", "program": "our DFT code", "energy_above_hull_meV_per_atom": 0, "magnetic_order": "none"}, "notes_on_the_results": {"notes": ["Aligned by the mean electrostatic potential, HSE06's valence-band top lies 0.54 eV below r²SCAN's, and its conduction-band bottom 0.09 eV above r²SCAN's, whose gap is 1.87 eV with the supercell's settings. Unless it is said below, a deep level stays put while those edges move, so its depth changes by that edge's shift.", "The formation energies and levels are from single points in our DFT code with r²SCAN, at the same k-point, on the structures that VASP relaxed: the perfect cell's and the defect's at charges of +3, +2, +1, 0, −1, −2 and −3. The elements' energies are our DFT code's too, as the chemical potentials are. The structures, the spins, the orbitals that decide which states count and the relaxation that follows a capture are VASP's. So are r²SCAN's own gap and band edges above, and the energy by which the perfect crystal traps a carrier, which therefore compares only roughly with the energies here.", "At a charge of −1, it has 1 N at 1.50 Å. At a charge of 0, with one unpaired electron and 83% of the atoms' spin on two N, it has 1 N at 1.38 Å. At a charge of +1, with two unpaired electrons and 73% of the atoms' spin on two N, it has 1 N at 1.29 Å. At a charge of +2, with one unpaired electron and 69% of the atoms' spin on two N, it has 1 N at 1.20 Å. At a charge of +3, it has 1 N at 1.16 Å.", "At a charge of −3 it or the atoms near it can rearrange, but the best such structure that was found misses being stable by 0.36 eV where it comes nearest: it has 1 Ge at 1.90 Å and 4 Sr at 2.48 to 2.54 Å, and 2 N atoms have moved 0.6 to 0.7 Å away from it.", "By these energies the crystal can't form from N₂ at 1000 K and 1 bar (−1.03 eV for N), so the growth that needs the least of that gas is taken, whether or not it is the best. From its element at 0 K, whatever else that would form, it costs 0.76 eV less.", "At a charge of 0 the defect can capture a hole from the valence-band top, which frees 1.26 eV. The energy that the atoms then give to phonons is uncertain, since before they move the captured carrier may lie partly in a band, so it isn't given, and nor is what follows from it. Any error in HSE06's gap passes into these energies. The hole is taken from its band's edge, though by this method it first traps itself in this crystal, by perhaps 0.21 eV, which would lower the zero-phonon line by as much.", "The search stops at a charge of +3, though the defect has more electrons to lose. So a level may be missing, and the formation energy too high where the Fermi level is low.", "With the Fermi level less than 0.16 eV above the valence-band top its energy is below zero, so it would form until it had pushed the Fermi level back.", "The level (+3/+2) lies inside r²SCAN's own valence band, and would leave the gap if it moved with that edge to HSE06's. Each charge's spin was chosen at a k-point that splits degenerate levels, and in PBEsol unless another came close there, so a higher one may be the true one. Only its likeliest places were calculated, so a lower one may have been missed. Only the nearest neighbours are listed, so longer bonds may be left out. HSE06 often makes so wide a gap too narrow, by a few tenths of an eV or, in the widest, by over 2 eV, so levels may lie further from one edge or both than is given, and one just inside the true gap may be missed. The edges' error also passes into the formation energies of charged states, and of those with a shallow or localised carrier."]}, "run_times": {"this_property": ["Our DFT code, r²SCAN single point, 9 runs: from 15 s (78 atoms, 1 k-point) to 3.7 min (79 atoms, 1 k-point, charged cell) on 4 vCPUs, summing to 15 min.", "Our DFT code, HSE06 single point with band energies (26 atoms, 30 k-points, bands at 3 k-points): 4.0 min on 16 vCPUs (AMD EPYC).", "Our DFT code, r²SCAN single point with band energies (26 atoms, 50 k-points, bands at 4 k-points): 26 s on 16 vCPUs (Intel Xeon).", "Our DFT code, r²SCAN DFPT Γ-point phonons, permittivity and Born charges with their ground state (26 atoms, 32 k-points, further k-points of its own for the field's response): 2.4 min on 16 vCPUs (AMD EPYC).", "Our DFT code, r²SCAN DFPT Γ-point phonons with their ground state (26 atoms, 147 k-points): 4.1 min on 16 vCPUs (AMD EPYC).", "pydefect, finite-size charge corrections, 31 runs: 2 to 4 s each on 4 vCPUs (AMD EPYC), summing to 90 s.", "Its runs, timed or not, include those on the perfect crystal, and any on an element, but not those behind its hull of competing phases."]}}